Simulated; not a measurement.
{"formula": "Nb3B3C", "space_group": "Cmcm", "property": "surface energy and work function", "of": {"face": "(0 0 1)", "termination": "Nb3B3C, with Nb3B3C at 1.56 Å beneath it as cut"}, "method": {"name": "r²SCAN on a slab", "program": "dft", "known_error": "In our r²SCAN tests, work functions were 0.2 eV too low on average and up to 0.7 (37 faces of 16 crystals), and five elements' mean surface energies within 21% of measurement; compounds' are untested."}, "notes": ["The surface stress is rough: in our test on one face of a metal, it went from 0.8 to 1.9 N/m with the mesh and the thickness.", "The cut breaks 32.0 Nb–Nb (3.05 to 3.13 Å), 25.6 Nb–B (2.38 to 2.44 Å), 8.5 Nb–C (2.26 Å) and 6.4 B–B (1.80 to 1.84 Å) bonds per nm², for the two new faces together.", "The slab is bare and stoichiometric. A learned potential (PET-OMat) chose its cut and starting positions, from which r²SCAN relaxed it. A reconstruction may have been missed, and no other thickness was tried."], "values": {"surface_energy_J_per_m2": 3.1, "work_function_eV": 4.02, "tensile_surface_stress_averaged_over_directions_N_per_m": 2.6, "outer_atoms_move_out_from_slab_middle_A": {"Nb": -0.09, "B": -0.07, "C": -0.04}}, "structure": {"cell": {"a": 3.265, "b": 28.697, "c": 3.131}, "sites": [["Nb", "4c", 0, 0.0468, 0.25], ["Nb", "4c", 0, 0.7126, 0.25], ["Nb", "4c", 0, 0.862, 0.25], ["B", "4c", 0, 0.421, 0.25], ["B", "4c", 0, 0.4845, 0.25], ["B", "4c", 0, 0.6124, 0.25], ["C", "4c", 0, 0.7877, 0.25]], "relaxed_in": "r²SCAN", "starting_structure": "a measured one from the Crystallography Open Database", "slab": {"atoms": 56, "thickness_A": 12.5, "surface_cell": {"a": 3.27, "b": 14.44, "gamma": 83.5}}}, "ground_state": {"method": "r²SCAN", "program": "dft", "energy_above_hull_meV_per_atom": 2, "magnetic_order": "none"}, "run_times": {"this_property": ["The learned potential PET-OMat, first guess at the structure, which DFT may not use (14 atoms): 9 s on 4 vCPUs (AMD EPYC).", "The learned potential PET-OMat, screening and relaxations of candidate slabs, 4 runs: from 35 s (at most 112 atoms, 1 face) to 2.4 min (at most 112 atoms, 13 faces) on 16 vCPUs, summing to 5.5 min.", "r²SCAN relaxation in a fixed cell, 3 runs (cell with vacuum): from 19 s (14 atoms, 144 k-points, 6 steps) to 67 s (56 atoms, 36 k-points, 7 steps) on 16 vCPUs (AMD EPYC), summing to 2.3 min.", "r²SCAN single point, 6 runs: from 13 s (14 atoms, 306 k-points, cell with vacuum) to 85 s (56 atoms, 68 k-points, cell with vacuum) on 16 vCPUs (AMD EPYC), summing to 4.0 min.", "Together these used 3.2 vCPU-hours.", "These runs were for 3 cuts of its faces together."]}}